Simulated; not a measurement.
{"formula": "SrTi(PO4)2", "space_group": "C2/m", "property": "phonon spectrum", "method": {"name": "harmonic phonons by finite displacements in r²SCAN", "program": "Our DFT code for the forces and phonopy 4.13 for the interpolation, with our own scripts for the force constants and sums", "known_error": "In our tests of r²SCAN, 11 of 136 crystals with a measured structure had an imaginary mode, and in 7 crystals whose lowest mode was at 20i to 73i cm⁻¹, VASP's lay within 9 cm⁻¹ of it."}, "notes": ["The force constants are from frozen waves at 6 distinct wavevectors, on a superlattice that is at least 9 Å across.", "The LO–TO splitting is from Born charges and ε∞ found by perturbation theory in our DFT code with r²SCAN.", "The optical frequencies at Γ are without the shift of the longitudinal modes.", "The zone's boundary is listed only where a wave doubles the cell.", "The dispersion's lines are in the reciprocal axes of the conventional cell, and run from Γ up to the wave that doubles the primitive cell. A point with * is interpolated, which is least sure for the lowest branches, and can make a real mode imaginary. At ζ = 0 the longitudinal modes have their shift for that direction. On a superlattice under 10 Å across, a low mode with * can be off by half or more, as one was in our test of HfVGe.", "A negative frequency is an imaginary one.", "Wavevectors q are in the reciprocal axes of the conventional cell.", "The remaining notes are on the crystal's structure and ground state.", "In a wide-gap oxide of Ti, V, Nb, Ta, Mo or W, the gap in r²SCAN is typically 0 to 15% below the measured edge of absorption, by our tests."], "caution": "Some of these results are doubtful; see the notes after them.", "structure": {"cell": {"a": 8.115, "b": 5.209, "c": 7.36, "beta": 93.5}, "sites": [["Sr", "2a", 0, 0, 0], ["Ti", "2c", 0, 0, 0.5], ["P", "4i", 0.3653, 0, 0.7183], ["O", "4i", 0.228, 0, 0.5654], ["O", "4i", 0.3053, 0, 0.908], ["O", "8j", 0.0269, 0.2581, 0.308]], "relaxed_in": "r²SCAN", "starting_structure": "a calculated one from the Materials Project"}, "values": {"has_imaginary_modes": true, "most_imaginary_frequency_cm-1": -60, "most_imaginary_at": "q = (1, 0, 1/2)", "highest_frequency_cm-1": 1199, "optical_frequencies_at_gamma_cm-1": [30, 93, 119, 136, 151, 163, 201, 204, 225, 235, 258, 287, 299, 365, 399, 423, 431, 456, 461, 517, 538, 568, 584, 645, 648, 929, 945, 947, 966, 1016, 1041, 1111, 1196], "highest_longitudinal_frequency_at_gamma_cm-1": 1199, "frequencies_at_zone_boundary_cm-1": {"q = (1, 0, 1/2)": [-60, 92, 99, 122, 139, 140, 143, 147, 170, 218, 235, 254, 267, 273, 288, 297, 314, 361, 406, 416, 473, 478, 533, 555, 564, 588, 632, 692, 934, 950, 973, 1006, 1009, 1123, 1143, 1162], "q = (0, 0, 1/2)": [-56, 63, 76, 79, 103, 103, 142, 147, 189, 193, 210, 219, 235, 257, 294, 302, 361, 404, 425, 431, 460, 510, 523, 538, 568, 584, 643, 669, 930, 945, 948, 965, 1031, 1041, 1197, 1198], "q = (1/2, 1/2, 0)": [-27, 69, 90, 120, 134, 136, 161, 168, 217, 221, 235, 251, 266, 267, 293, 300, 314, 385, 397, 414, 461, 478, 512, 561, 585, 602, 633, 664, 936, 956, 970, 1008, 1018, 1127, 1135, 1168], "q = (1, 0, 0)": [17, 59, 79, 111, 120, 131, 148, 179, 187, 199, 233, 253, 267, 273, 291, 301, 318, 357, 417, 426, 454, 473, 531, 554, 560, 591, 648, 685, 934, 951, 971, 1006, 1008, 1125, 1146, 1164], "q = (1/2, 1/2, 1/2)": [66, 71, 82, 112, 139, 150, 164, 177, 201, 214, 227, 253, 265, 270, 293, 297, 314, 385, 400, 413, 462, 474, 512, 560, 575, 608, 641, 660, 937, 955, 976, 1009, 1010, 1111, 1138, 1173]}, "dispersion_cm-1": {"(ζ, 0, 0)": {"ζ = 0": [0, 0, 0, 30, 98, 119, 136, 151, 163, 201, 206, 225, 235, 258, 299, 365, 373, 423, 424, 431, 461, 473, 538, 555, 568, 584, 645, 654, 929, 945, 966, 998, 1041, 1105, 1154, 1196], "ζ = 1/3*": [-15, 43, 45, 55, 103, 108, 148, 154, 168, 208, 208, 232, 244, 254, 302, 343, 367, 405, 417, 420, 465, 476, 543, 549, 562, 590, 630, 684, 930, 947, 964, 1006, 1027, 1112, 1152, 1192], "ζ = 1/2*": [-4, 54, 60, 84, 99, 107, 156, 158, 168, 214, 216, 244, 250, 251, 302, 320, 360, 379, 414, 419, 468, 480, 534, 551, 559, 593, 634, 691, 931, 949, 964, 1010, 1018, 1117, 1150, 1185], "ζ = 1": [17, 59, 79, 111, 120, 131, 148, 179, 187, 199, 233, 253, 267, 273, 291, 301, 318, 357, 417, 426, 454, 473, 531, 554, 560, 591, 648, 685, 934, 951, 971, 1006, 1008, 1125, 1146, 1164]}, "(0, ζ, 0)": {"ζ = 0": [0, 0, 0, 68, 93, 119, 141, 151, 163, 201, 204, 225, 238, 258, 287, 365, 393, 399, 431, 456, 461, 486, 517, 538, 568, 584, 645, 648, 945, 947, 966, 1016, 1041, 1111, 1111, 1196], "ζ = 1/2*": [-29, 64, 108, 125, 126, 157, 183, 190, 202, 213, 217, 249, 261, 272, 290, 304, 341, 382, 409, 409, 437, 478, 506, 560, 591, 591, 637, 664, 934, 966, 972, 994, 1039, 1124, 1125, 1164], "ζ = 2/3*": [-51, 52, 115, 125, 126, 152, 181, 185, 210, 224, 230, 240, 254, 276, 288, 295, 338, 371, 407, 410, 436, 480, 514, 547, 587, 600, 639, 673, 936, 962, 972, 996, 1029, 1128, 1135, 1152], "ζ = 1": [17, 59, 79, 111, 120, 131, 148, 179, 187, 199, 233, 253, 267, 273, 291, 301, 318, 357, 417, 426, 454, 473, 531, 554, 560, 591, 648, 685, 934, 951, 971, 1006, 1008, 1125, 1146, 1164]}, "(0, 0, ζ)": {"ζ = 0": [0, 0, 0, 30, 93, 119, 136, 163, 178, 201, 225, 226, 235, 258, 289, 299, 365, 402, 423, 431, 461, 509, 521, 538, 568, 584, 645, 668, 929, 945, 947, 966, 1031, 1041, 1196, 1199], "ζ = 1/4*": [-36, 38, 49, 65, 88, 117, 140, 156, 182, 197, 220, 221, 235, 258, 291, 301, 363, 403, 424, 431, 460, 510, 522, 538, 568, 584, 644, 669, 930, 945, 947, 966, 1031, 1041, 1196, 1198], "ζ = 1/2": [-56, 63, 76, 79, 103, 103, 142, 147, 189, 193, 210, 219, 235, 257, 294, 302, 361, 404, 425, 431, 460, 510, 523, 538, 568, 584, 643, 669, 930, 945, 948, 965, 1031, 1041, 1197, 1198]}}, "density_of_states": {"bin_width_cm-1": 100, "percent_of_modes": [7, 16, 17, 8, 11, 10, 6, 0, 0, 9, 6, 7], "percent_imaginary": 1.1}, "mean_frequency_cm-1": null, "zero_point_energy_meV_per_atom": null, "vibrational_entropy_J_per_K_mol_atoms": null, "isochoric_heat_capacity_J_per_K_mol_atoms": null}, "ground_state": {"method": "r²SCAN", "program": "our DFT code", "energy_above_hull_meV_per_atom": 0, "magnetic_order": "none"}, "notes_on_the_results": {"notes": ["There are imaginary modes at 3 of the 6 wavevectors that were calculated. The lowest calculated mode is 60i cm⁻¹ at q = (1, 0, 1/2). It has 63% of its kinetic energy on Sr and 36% on O, and moves the atoms mostly along b. Sr moves furthest. So the crystal would distort at 0 K, unless zero-point motion prevents it. Heat can make such a structure stable, which harmonic phonons can't show.", "The sums over the modes don't count as values, since they need every mode to be real. With every imaginary mode, which is 1.1% of all, taken as a real one of the same size, the sums over the zone give a mean frequency of 478 cm⁻¹, a zero-point energy of 89.0 meV per atom, and at 298 K an entropy of 17.9 and a heat capacity of 16.5 J/(K·mol of atoms). The lowest gap in the spectrum runs from 608 to 624 cm⁻¹."]}, "run_times": {"this_property": ["Our DFT code, r²SCAN single point, 27 runs (12 atoms, 128 k-points): 14 to 29 s each on 4 vCPUs (AMD EPYC), summing to 11 min.", "Our DFT code, r²SCAN single point, 74 runs (24 atoms, 64 k-points): 9 to 19 s each on 16 vCPUs (AMD EPYC), summing to 17 min.", "Our DFT code, r²SCAN DFPT permittivity and Born charges with their ground state (12 atoms, 64 k-points, further k-points of its own for the field's response): 10 s on 16 vCPUs (AMD EPYC).", "phonopy, phonon spectrum and thermal properties from given force constants (12 atoms): 3 s on 4 vCPUs (AMD EPYC).", "phonopy, phonon density of states from given force constants (12 atoms): 3 s on 4 vCPUs (AMD EPYC).", "phonopy, phonon dispersion from given force constants (12 atoms): 1 s on 4 vCPUs (AMD EPYC).", "Together these used 5.2 vCPU-hours."]}}